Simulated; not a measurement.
{"material": "Y3Pd2", "space_group": "R-3 (148)", "method": "Plane-wave PAW DFT in our DFT code, on a perfect, fully ordered crystal, which may really be disordered, or stable only at another pressure or temperature. The main method, r²SCAN, relaxed it at 0 K within its space group, and searched its primitive cell for a lower electronic or magnetic state. Its Fermi surface is in r²SCAN, PBEsol, LAK (the meta-GGA of Lebeda, Aschebrock and Kümmel), HSE06 and r²SCAN with spin–orbit coupling, all from that structure and any moments, with no further search. Spin–orbit coupling is left out unless it's named. The interpolated bands were cut into sheets at a row of energies, for a thermal mean at 295 K, and Chambers's formula was summed over the electrons' semiclassical orbits on them, without magnetic breakdown. Except in any section on phonons, the scattering isn't calculated. Every state is assumed to have either the same mean free path λ or the same relaxation time, whose size then cancels from the weak-field Hall coefficient. In r²SCAN, PBEsol, LAK, HSE06 and r²SCAN with spin–orbit coupling the sheets are the program's coarser ones, since the run with the usual ones failed. The Hall tensors for assumed scattering in r²SCAN, PBEsol, LAK, HSE06 and r²SCAN with spin–orbit coupling, at 295 K, and any bands' parts of them, come instead from further runs, in which our own code summed the weak-field limit of Chambers's formula over the sheets' triangles, with no orbits. Those sheets were cut at the usual accuracy. In r²SCAN, PBEsol, HSE06 and r²SCAN with spin–orbit coupling that sum took a denser row of energies, since its terms change sharply with energy.", "definitions": "The Hall tensor R is that of E = (R B) × J, and is negative for electrons. Its mean is a third of its trace. The Hall density is 1/|eR|, from that mean, and counts the carriers only for a single round pocket. ρλ is the resistivity times an equal path, and its mean is that of the mean conductivity. The Hall mobility is the size of the mean R over the mean resistivity, so in an anisotropic metal it mixes directions. It's left out where the anisotropy is extreme, or puts it above the mobility for every choice of axes. The ballistic conductance is per area of the named plane. x lies along a, y in the plane of a and b, and z at right angles to both.", "tests": "Our tests, as shares of a Hall tensor's largest component (or of 0.5e-10 m³/C, if that is more), for assumed scattering: in the main method, finer meshes and sheets moved about 4,000 metals' tensors at 0 K by a median 0.3%, about one in 100 by over 10%, and the worst by 56%. Our own sum over the triangles stands in for the orbits where the usual sheets failed, where ρλ differs over tenfold between directions, or where the tensors at 0 and 295 K lie very far apart. In PBEsol, VASP with BoltzTraP2 repeated 131 cells of up to 8 atoms within a median 2.5% for equal paths and 5% for equal times, though a tenth were over about 20% off, and the worst 73%. The finer settings moved the mean transverse magnetoresistance at 100 T nm by a median 0.3% of itself and up to 20%, where it's over 0.001%. HSE06's k-mesh is twice as coarse as the others', and neither it nor the phonons' meshes were tested.", "lab_check": "Our Hall coefficients missed their lab check, which was fixed beforehand for equal paths. In 15 nonmagnetic compounds at room temperature, two of them silicides and none an aluminide, the main method's differed from the measured ones by a median 59%, with one sign wrong, and 5 of 14 elements' signs were wrong too. For equal times the compounds' differed by 57%, with no sign wrong. With the phonons' own scattering they differed by 39%, with no sign wrong, in the 14 that gave a value. Most of the measurements are of films or were read off figures, and three doubtful ones were left out. Other studies of three of our worst misses, which we looked for only afterwards, differ from those used by up to tenfold and lie nearer to ours, so these figures may overstate our errors up to twofold.", "series": ["The Pd–Y system: Hall coefficients"], "doubts": ["Some of these results are doubtful; see the notes after them."], "with_the_phonons'_scattering": "Its phonons weren't calculated, so its stability is unchecked too.", "Hall_coefficient_at_295_K_for_assumed_scattering_1e-10_m3_C": {"r²SCAN": {"equal_mean_free_paths": {"field along a": -1.02, "field along c": -0.327, "mean": -0.788}, "equal_relaxation_times": {"field along a": -3.99, "field along c": -0.191, "mean": -2.72}}, "PBEsol": {"equal_mean_free_paths": {"field along a": -1.78, "field along c": 1.12, "mean": -0.811}, "equal_relaxation_times": {"field along a": -4.16, "field along c": 2.01, "mean": -2.1}}, "LAK": {"equal_mean_free_paths": {"field along a": -0.291, "field along c": -2.11, "mean": -0.898}, "equal_relaxation_times": {"field along a": -3.31, "field along c": -1.78, "mean": -2.8}}, "HSE06": {"equal_mean_free_paths": {"field along a": -0.114, "field along c": -1.5, "mean": -0.575}, "equal_relaxation_times": {"field along a": -3.16, "field along c": -0.79, "mean": -2.37}}, "r²SCAN with spin–orbit coupling": {"equal_mean_free_paths": {"field along a": -0.718, "field along c": 0.696, "mean": -0.247}, "equal_relaxation_times": {"field along a": -3.36, "field along c": 0.589, "mean": -2.04}}}, "its_mean_for_equal_paths": {"sign": "All 5 methods with a value have it negative, though they share that assumption.", "range_across_methods_1e-10_m3_C": 0.651, "as_percent_of_their_mean_size": 98.0}, "from_that_mean": {"r²SCAN": {"sign": "as of electrons", "Hall_density_1e22_per_cm3": 7.93, "Hall_density_per_atom": 1.94, "Hall_mobility_for_each_nm_of_path_cm2_V_s": 0.292}, "PBEsol": {"sign": "as of electrons", "Hall_density_1e22_per_cm3": 7.7, "Hall_density_per_atom": 1.89, "Hall_mobility_for_each_nm_of_path_cm2_V_s": 0.305}, "LAK": {"sign": "as of electrons", "Hall_density_1e22_per_cm3": 6.95, "Hall_density_per_atom": 1.71, "Hall_mobility_for_each_nm_of_path_cm2_V_s": 0.321}, "HSE06": {"sign": "as of electrons", "Hall_density_1e22_per_cm3": 10.8, "Hall_density_per_atom": 2.66, "Hall_mobility_for_each_nm_of_path_cm2_V_s": 0.201}, "r²SCAN with spin–orbit coupling": {"sign": "as of electrons", "Hall_density_1e22_per_cm3": 25.3, "Hall_density_per_atom": 6.21, "Hall_mobility_for_each_nm_of_path_cm2_V_s": 0.087}}, "by_band_in_r²SCAN_for_equal_paths": {"about": "The bands near the Fermi level, upwards in energy, but for those with next to no part. Two that a screw axis sticks together on a face of the zone count as one.", "bands": [{"percent_of_the_conductivity": 0.7, "part_of_the_mean_Hall_coefficient_1e-10_m3_C": 0.447}, {"percent_of_the_conductivity": 17.3, "part_of_the_mean_Hall_coefficient_1e-10_m3_C": 6.71}, {"percent_of_the_conductivity": 64.3, "part_of_the_mean_Hall_coefficient_1e-10_m3_C": -2.44}, {"percent_of_the_conductivity": 17.2, "part_of_the_mean_Hall_coefficient_1e-10_m3_C": -5.18}, {"percent_of_the_conductivity": 0.5, "part_of_the_mean_Hall_coefficient_1e-10_m3_C": -0.321}]}, "magnetoresistance": {"about": "The rise of the resistivity in a field, in % and to no finer than 0.001, for equal paths. It depends only on the field times the path. A mean is over fields and currents along x, y and z. These values have no lab check.", "transverse_mean": {"r²SCAN": {"100 T nm": 5.1, "1000 T nm": 110.0}, "PBEsol": {"100 T nm": 5.1, "1000 T nm": 110.0}, "LAK": {"100 T nm": 5.1, "1000 T nm": 100.0}, "HSE06": {"100 T nm": 4.8, "1000 T nm": 99.0}, "r²SCAN with spin–orbit coupling": {"100 T nm": 4.5, "1000 T nm": 100.0}}, "longitudinal_mean": {"r²SCAN": {"100 T nm": 3.1, "1000 T nm": 49.0}, "PBEsol": {"100 T nm": 3.0, "1000 T nm": 48.0}, "LAK": {"100 T nm": 3.1, "1000 T nm": 51.0}, "HSE06": {"100 T nm": 2.9, "1000 T nm": 49.0}, "r²SCAN with spin–orbit coupling": {"100 T nm": 2.6, "1000 T nm": 46.0}}, "in_r²SCAN_at_100_T_nm": {"field along x": {"current along x": 3.5, "current along y": 6.1, "current along z": 3.9}, "field along y": {"current along x": 6.1, "current along y": 3.5, "current along z": 3.9}, "field along z": {"current along x": 5.4, "current along y": 5.4, "current along z": 2.4}}}, "Fermi_surface": {"r²SCAN": {"rho_lambda_1e-16_ohm_m2": {"along a": 30.6, "along c": 21.8, "mean": 27.0}, "mean_speed_1e5_m_s": 1.97, "ballistic_conductance_1e15_S_m2": {"(0001)": 0.316, "(10-10)": 0.255, "(11-20)": 0.255, "(10-11)": 0.269}}, "PBEsol": {"rho_lambda_1e-16_ohm_m2": {"along a": 29.6, "along c": 22.1, "mean": 26.6}, "mean_speed_1e5_m_s": 1.84, "ballistic_conductance_1e15_S_m2": {"(0001)": 0.314, "(10-10)": 0.261, "(11-20)": 0.26, "(10-11)": 0.277}}, "LAK": {"rho_lambda_1e-16_ohm_m2": {"along a": 31.4, "along c": 23.0, "mean": 28.0}, "mean_speed_1e5_m_s": 2.02, "ballistic_conductance_1e15_S_m2": {"(0001)": 0.303, "(10-10)": 0.25, "(11-20)": 0.25, "(10-11)": 0.259}}, "HSE06": {"rho_lambda_1e-16_ohm_m2": {"along a": 32.4, "along c": 23.3, "mean": 28.7}, "mean_speed_1e5_m_s": 2.29, "ballistic_conductance_1e15_S_m2": {"(0001)": 0.298, "(10-10)": 0.243, "(11-20)": 0.242, "(10-11)": 0.252}}, "r²SCAN with spin–orbit coupling": {"rho_lambda_1e-16_ohm_m2": {"along a": 32.7, "along c": 22.5, "mean": 28.4}, "mean_speed_1e5_m_s": 1.87, "ballistic_conductance_1e15_S_m2": {"(0001)": 0.305, "(10-10)": 0.241, "(11-20)": 0.24, "(10-11)": 0.255}}}, "at_0_K": {"Hall_coefficient_1e-10_m3_C": {"r²SCAN": {"equal_mean_free_paths": {"field along a": -12.2, "field along c": -14.3, "mean": -12.9}, "equal_relaxation_times": {"field along a": -9.68, "field along c": -6.24, "mean": -8.53}}}, "largest_change_of_a_component_with_finer_meshes_and_sheets_in_r²SCAN": {"equal_mean_free_paths": {"1e-10_m3_C": 0.037, "percent_of_the_largest_component": 0.3}, "equal_relaxation_times": {"1e-10_m3_C": 0.006, "percent_of_the_largest_component": 0.1}}}, "copper_calculated_likewise": {"Hall_coefficient_at_295_K_1e-10_m3_C": {"with_the_phonons'_scattering": {"r²SCAN": -0.399, "PBEsol": -0.389, "RPBE": -0.477}, "equal_mean_free_paths": {"r²SCAN": -0.357, "PBEsol": -0.358, "LAK": -0.35, "HSE06": -0.375}, "equal_relaxation_times": {"r²SCAN": -0.452, "PBEsol": -0.453, "LAK": -0.444, "HSE06": -0.472}}, "transverse_magnetoresistance_at_100_T_nm_percent": {"r²SCAN": 0.027, "PBEsol": 0.027, "LAK": 0.027, "HSE06": 0.028}}, "structure_in_r²SCAN": {"conventional_cell": {"lengths_A": [8.7712, 8.7712, 16.5712], "angles_deg": [90.0, 90.0, 120.0]}, "primitive_vectors_A": [[4.3856, 2.532, 5.5237], [-4.3856, 2.532, 5.5237], [0.0, -5.0641, 5.5237]], "fractional_sites": [["Y", 0.0, 0.0, 0.0], ["Y", 0.205, 0.205, 0.205], ["Y", 0.795, 0.795, 0.795], ["Y", 0.607, 0.8294, 0.3412], ["Y", 0.3412, 0.607, 0.8294], ["Y", 0.8294, 0.3412, 0.607], ["Y", 0.393, 0.1706, 0.6588], ["Y", 0.6588, 0.393, 0.1706], ["Y", 0.1706, 0.6588, 0.393], ["Pd", 0.5894, 0.158, 0.9578], ["Pd", 0.9578, 0.5894, 0.158], ["Pd", 0.158, 0.9578, 0.5894], ["Pd", 0.4106, 0.842, 0.0422], ["Pd", 0.0422, 0.4106, 0.842], ["Pd", 0.842, 0.0422, 0.4106]]}, "notes_on_the_results": {"doubts": ["In r²SCAN the search couldn't confirm that it has no lower, magnetic state.", "In HSE06 the program warned of a possible lower state, with a gap or unpaired spins, though true metals can get that warning too. None was searched for.", "In r²SCAN its bands' parts of the mean Hall coefficient for equal paths nearly cancel, so unequal scattering could change even its sign.", "In LAK the Hall tensor's terms change sharply with energy, which our row of energies may not resolve, so at 295 K it may be 10% off or more."]}, "run_times": ["r²SCAN relaxation of the crystal, with a search for lower electronic states, in our DFT code (15 atoms): 1,101 s on 32 vCPUs (Intel Xeon).", "r²SCAN Fermi sheets at 295 K, with their orbits in a magnetic field, in our DFT code, in which at least one calculation stopped for want of memory: 434 s on 16 vCPUs (Intel Xeon).", "r²SCAN Fermi sheets at 295 K, with their orbits in a magnetic field, in our DFT code (15 atoms): 214 s on 16 vCPUs (AMD EPYC 9755).", "r²SCAN Fermi sheets at 0 K, with their orbits in a magnetic field, in our DFT code, 2 runs (15 atoms): 91 to 179 s each on 16 vCPUs (Intel Xeon).", "PBEsol Fermi sheets at 295 K, with their orbits in a magnetic field, in our DFT code, in which at least one calculation stopped for want of memory: 219 s on 16 vCPUs (Intel Xeon).", "PBEsol Fermi sheets at 295 K, with their orbits in a magnetic field, in our DFT code (15 atoms): 219 s on 16 vCPUs (Intel Xeon).", "LAK Fermi sheets at 295 K, with their orbits in a magnetic field, in our DFT code, in which at least one calculation stopped for want of memory: 336 s on 16 vCPUs (Intel Xeon).", "LAK Fermi sheets at 295 K, with their orbits in a magnetic field, in our DFT code (15 atoms): 173 s on 16 vCPUs (Intel Xeon).", "HSE06 Fermi sheets at 295 K, with their orbits in a magnetic field, in our DFT code, in which at least one calculation stopped for want of memory: 246 s on 16 vCPUs (AMD EPYC).", "HSE06 Fermi sheets at 295 K, with their orbits in a magnetic field, in our DFT code (15 atoms): 120 s on 16 vCPUs (Intel Xeon).", "r²SCAN with spin–orbit coupling Fermi sheets at 295 K, with their orbits in a magnetic field, in our DFT code, in which at least one calculation stopped for want of memory: 1,293 s on 16 vCPUs (Intel Xeon).", "r²SCAN with spin–orbit coupling Fermi sheets at 295 K, with their orbits in a magnetic field, in our DFT code (15 atoms): 278 s on 16 vCPUs (Intel Xeon).", "r²SCAN Fermi sheets at 295 K, for the sum over their triangles, in our DFT code, in which at least one calculation stopped for want of memory, 2 runs: 77 to 150 s each on 16 vCPUs (AMD EPYC, Intel Xeon).", "r²SCAN Fermi sheets at 295 K, for the sum over their triangles, in our DFT code, 2 runs (15 atoms): 466 to 1,847 s each on 32 vCPUs (AMD EPYC, Intel Xeon).", "PBEsol Fermi sheets at 295 K, for the sum over their triangles, in our DFT code, in which at least one calculation stopped for want of memory, 2 runs: 178 to 244 s each on 16 vCPUs (Intel Xeon).", "PBEsol Fermi sheets at 295 K, for the sum over their triangles, in our DFT code, 2 runs (15 atoms): 588 to 1,090 s each on 32 vCPUs (AMD EPYC, Intel Xeon).", "LAK Fermi sheets at 295 K, for the sum over their triangles, in our DFT code, in which at least one calculation stopped for want of memory: 165 s on 16 vCPUs (Intel Xeon).", "LAK Fermi sheets at 295 K, for the sum over their triangles, in our DFT code (15 atoms): 387 s on 32 vCPUs (AMD EPYC).", "HSE06 Fermi sheets at 295 K, for the sum over their triangles, in our DFT code, 2 runs (15 atoms): 968 to 3,744 s each on 16 vCPUs (AMD EPYC, Intel Xeon).", "r²SCAN with spin–orbit coupling Fermi sheets at 295 K, for the sum over their triangles, in our DFT code, in which at least one calculation stopped for want of memory, 2 runs: 227 to 236 s each on 16 vCPUs (AMD EPYC).", "r²SCAN with spin–orbit coupling Fermi sheets at 295 K, for the sum over their triangles, in our DFT code, 2 runs (15 atoms): 1,377 to 2,646 s each on 32 vCPUs (AMD EPYC)."]}